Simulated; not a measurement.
{"formula": "Y8As3PS3", "space_group": "R-3m", "property": "plasma frequency and Fermi velocity", "method": {"name": "r²SCAN", "program": "The DFT code and BoltzTraP2 26.3.1", "known_error": "In our tests on 28 metals, its plasma frequencies missed the measured ones by 13% in the median and were mostly too high, most of all in the magnets Fe and FeSn, at 1.7 and 2.6 times the measured."}, "notes": ["BoltzTraP2 interpolated the bands from 189 irreducible k-points. The sums over the Fermi surface are at 300 K, without spin–orbit coupling. The plasma frequency is Drude's, unscreened. All electrons are taken to have one mean free path λ, which isn't calculated. Correlations that make electrons heavier are left out."], "values": {"plasma_frequency_eV": 2.88, "rms_fermi_velocity_1e5_m_per_s": 4.02, "resistivity_times_mean_free_path_1e-16_ohm_m2": 27.4, "lowest_plasma_frequency_eV": 2.86, "highest_plasma_frequency_eV": 2.89, "resistivity_times_mean_free_path_along_best_axis_1e-16_ohm_m2": 26.5, "resistivity_times_mean_free_path_along_worst_axis_1e-16_ohm_m2": 29.5}, "structure": {"cell": {"a": 7.983, "c": 19.649}, "sites": [["Y", "6c", 0, 0, 0.25], ["Y", "18h", 0.1642, 0.8358, 0.081], ["As", "9d", 0.5, 0, 0.5], ["P", "3a", 0, 0, 0], ["S", "9e", 0.5, 0, 0]], "relaxed_in": "r²SCAN", "starting_structure": "a calculated one from the Alexandria database"}, "ground_state": {"method": "r²SCAN", "program": "dft", "energy_above_hull_meV_per_atom": 28, "magnetic_order": "none"}, "notes_on_the_results": {"notes": ["The plasma frequency is 2.89 eV in the ab plane and 2.86 along c, with a root mean square of 2.88. On their own k-mesh, these sums have 0.47 states per eV and atom at the Fermi level.", "The resistivity times λ is 26.5 × 10⁻¹⁶ Ω m² in the ab plane and 29.5 along c, with a harmonic mean of 27.4."]}, "run_times": {"this_property": ["r²SCAN single point with band energies, 5 runs (15 atoms, 5×5×5 k-mesh): from 10 s (bands at 32 k-points) to 28 s (bands at 320 k-points) on 16 vCPUs (AMD EPYC), summing to 96 s.", "BoltzTraP2, band interpolation and Boltzmann transport, 3 runs (15 atoms, 4 bands): from 4 s (32 irreducible k-points) to 4 s (189 irreducible k-points) on 4 vCPUs (AMD EPYC), summing to 12 s.", "Together these used 26 vCPU-minutes."]}}